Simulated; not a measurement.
{"formula": "Hf2MnCo", "space_group": "P4/mmm", "property": "surface energy and work function", "of": {"face": "(1 0 2)", "termination": "Hf2MnCo, with Hf2MnCo at 2.23 Å beneath it as cut"}, "method": {"name": "r²SCAN on a slab", "program": "dft", "known_error": "In our r²SCAN tests on four faces of Fe and Ni, work functions were 0.25 to 1.0 eV too low, and Fe's mean surface energy matched measurement; other magnets' are untested."}, "notes": ["The surface stress is rough: in our test on one face of a metal, it went from 0.8 to 1.9 N/m with the mesh and the thickness.", "The moments are sizes, for each element's outermost atoms, however deep those lie. Each is within a sphere whose radius is about 0.4 of its atom's shortest bond, so a change in that bond at the face changes the value by that alone.", "The cut breaks 14.3 Hf–Co (2.74 Å), 14.3 Hf–Hf (3.08 to 3.20 Å), 14.3 Hf–Mn (2.71 Å), 7.1 Mn–Co (3.14 Å), 3.6 Co–Co (3.15 Å) and 3.6 Mn–Mn (3.15 Å) bonds per nm², for the two new faces together.", "The slab is bare and stoichiometric. A learned potential (PET-OMat) chose its cut and starting positions, from which r²SCAN relaxed it. A reconstruction may have been missed, and no other thickness was tried.", "The values leave out spin–orbit coupling.", "The remaining notes are on the crystal's structure and ground state.", "r²SCAN puts the magnetic metals Cr, Fe and Co too low in energy beside many of their compounds, so one that has been made can seem unstable, most of all where that element is among its competing phases.", "r²SCAN can give a metal moments that are too large, or that the real one lacks, and can choose the wrong order."], "caution": "Some of these results are doubtful; see the notes after them.", "values": {"surface_energy_J_per_m2": 1.92, "work_function_eV": 4.19, "tensile_surface_stress_averaged_over_directions_N_per_m": 1.0, "outer_atoms_move_out_from_slab_middle_A": {"Hf": 0.05, "Mn": 0.17, "Co": -0.3}, "moment_within_spheres_of_topmost_atoms_μB": {"Mn": 3.89, "Co": 0.61}, "their_moment_within_spheres_in_the_crystal_μB": {"Mn": 0.46, "Co": 1.17}}, "structure": {"cell": {"a": 3.152, "c": 6.285}, "sites": [["Hf", "2g", 0, 0, 0.2452], ["Mn", "1c", 0.5, 0.5, 0], ["Co", "1d", 0.5, 0.5, 0.5]], "relaxed_in": "r²SCAN", "starting_structure": "a calculated one from the Alexandria database", "slab": {"atoms": 20, "thickness_A": 11.1, "surface_cell": {"a": 3.15, "b": 8.9, "gamma": 90.0}}}, "ground_state": {"method": "r²SCAN", "program": "dft", "energy_above_hull_meV_per_atom": 66, "magnetic_order": "ferrimagnetic", "kind_of_order_is_decided_in_this_method": false}, "notes_on_the_results": {"notes": ["The slab was started in the crystal's magnetic order, and no other was tried, but the spins of some Co atoms near a face turned over.", "The remaining notes are on the crystal's structure and ground state.", "Learned potentials relaxed some other structures of this formula and put them higher, and DFT didn't calculate them, so one may still be lower."]}, "run_times": {"this_property": ["The learned potential PET-OMat, first guess at the structure, which DFT may not use (4 atoms): 8 s on 4 vCPUs (AMD EPYC).", "The learned potential PET-OMat, screening and relaxations of candidate slabs, 3 runs (at most 96 atoms): from 20 s (1 face) to 98 s (14 faces) on 16 vCPUs (AMD EPYC), summing to 2.4 min.", "r²SCAN relaxation in a fixed cell, 5 runs (spin-polarised, cell with vacuum): from 50 s (8 atoms, 144 k-points, 5 steps) to 3.5 min (16 atoms, 72 k-points, 5 steps) on 16 vCPUs (Intel Xeon), summing to 10 min.", "r²SCAN single point, 4 runs (spin-polarised): from 61 s (8 atoms, 1,890 k-points) to 11 min (32 atoms, 90 k-points, cell with vacuum) on 16 vCPUs (Intel Xeon), summing to 20 min.", "r²SCAN single point, 5 runs (spin-polarised): from 76 s (4 atoms, 3,564 k-points) to 3.5 min (4 atoms, 3,780 k-points) on 4 vCPUs (Intel Xeon), summing to 12 min.", "Together these used 9.5 vCPU-hours.", "These runs were for 5 cuts of its faces together."]}}